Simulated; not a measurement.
{"material": "amorphous SiO₂/largely crystalline HfO₂ with an oxide layer of 50% Gd and 50% Sm", "family": "dipole layers between amorphous silica and largely crystalline hafnia", "design": {"dopant": "Sm", "codopant": "Gd", "share": 50}, "added_cations_1e14_per_cm2": {"Gd": 3.63, "Sm": 3.63}, "method": "Learned potentials made this structure. NEP89 quenched the two films, and PET-MAD relaxed them, and then, with every mass set to 25 u, melted the middle of the stack at 5000 K, held it at 3200 K for 4.5 ps, cooled it to 1400 K in 9 ps and then to 100 K, and relaxed it. r²SCAN in VASP at 420 eV (PAW, Γ point, dipole correction) then relaxed it for up to 12 steps, towards 0.12 eV/Å. Atoms tagged 0 stayed where the potentials put them, and those tagged 2 moved as one body. A threshold shift is the vacuum step of a blank, which is the same stack with a layer of HfO₂, less this stack's. The learned potential is poor for open 4f shells, so it melted Y in place of Gd, and only the DFT relaxation tells the two apart. There Gd is trivalent, with its 4f electrons held in the core, so their levels are left out of the gap. The learned potential is poor for open 4f shells, so it melted Y in place of Sm, and only the DFT relaxation tells the two apart. There Sm is trivalent, with its 4f electrons held in the core, so their levels are left out of the gap. Our DFT code has no PAW file of Eu, Gd or Yb with 4f in the core, so VASP calculated these cells. The undoped ones are our DFT code's.", "check_against_measurements": "This method missed its check: for six elements, differences between mean shifts were 0.32 V off, where 0.25 was allowed and predicting no change gives 0.44. That supports a large change's direction, and not its size. The other quantities are unchecked. Measured with Gd alone, in other stacks: about −0.35 V from a cap of unknown dose, though +0.11 V without the gate's silicon overlayer (Caraveo-Frescas et al., Applied Physics Letters, 2012). No measured shift was compared for Sm.", "limits": "There is no silicon channel, gate metal or fixed charge, and the layer was put at the interface by hand. The potentials have no explicit long-range electrostatics. PET-MAD's energies favour large dipoles more than r²SCAN's do, so it probably exaggerates differences between layers. The slab's free faces can set its gap. The melt's height is fixed by an assumed volume for each oxide, which the added thickness mostly repeats.", "note": "This is one small glass. Its step scatters from glass to glass by 0.6 to 1.2 V, depending on the layer, so only the mean of many is a prediction. A state's shares are of its weight inside VASP's PAW spheres, and another division would give other shares.", "caution": "Some of these results are doubtful; see the notes after them.", "zero_of_the_shifts": "The blank only adds HfO₂ to HfO₂, which should shift nothing, yet its vacuum step lies 0.26 ± 0.05 V from that of the stack with no layer, for an unknown cause. So the zero of these shifts is unsure by about that much, and those from the blank were mostly more negative than the measured ones.", "threshold_shift_of_all_cells_V": {"mean": -0.564, "standard_error": 0.083, "cells": 127, "mean_from_the_stack_with_no_layer": -0.296}, "r2SCAN": {"vacuum_step_hafnia_less_silica_eV": -0.24, "slab_gap_eV": 4.171, "highest_filled_state_shares": {"Si": 0.0, "O": 0.8, "Hf": 0.02, "Sm": 0.04, "Gd": 0.14}, "lowest_empty_state_shares": {"Si": 0.18, "O": 0.41, "Hf": 0.05, "Sm": 0.19, "Gd": 0.18}, "threshold_shift_V": -1.026, "largest_force_left_eV_per_angstrom": 0.13, "dopants": {"Gd": {"effective_coordination_number": 5.04, "oxygen_bond_angstrom": 2.258, "share_of_its_oxygens_on_Si": 0.53, "share_of_its_oxygens_on_Hf": 0.37}, "Sm": {"effective_coordination_number": 4.85, "oxygen_bond_angstrom": 2.288, "share_of_its_oxygens_on_Si": 0.47, "share_of_its_oxygens_on_Hf": 0.47}}, "Si_O_Si_bridges": 42, "oxygens_on_one_Si": 12, "O_O_bonds": 0}, "structure_from_the_learned_potentials": {"cell_angstrom": [10.5, 10.5, 29.0], "elements": "Si O Si O O O O O O Si O O Si O O O Si O O O Si O O O Si O O O O O Si O Si Si Si Si Si Si O O O O O Si Si O O O Si O O Si O Si Si O O Si O Si O O O O Si O O O O O Si O O O O Hf O O O O Hf O O Hf O Hf Hf O O O O O Hf O Hf O Hf O Hf Hf Hf O Hf O Hf O Hf O Hf O O Hf O O Hf O Hf O O O O O O Hf Hf Hf Hf O O O O Hf O O O O O O O O O Hf O O O O Sm O O Gd Sm O O Gd Sm Gd O Gd O O Sm O O O", "tags": "11010110011110111000000011111010111100011100100100101001100110111001000112222112122212121111211211121212221122211211221112111221122222221111221211111111111111111111", "positions_angstrom": [[8.885, 0.16, 10.149], [9.006, 3.381, 14.713], [9.562, 9.841, 6.32], [0.217, 7.674, 11.84], [8.583, 8.67, 5.712], [9.588, 9.555, 9.17], [0.075, 2.902, 11.9], [3.155, 3.699, 7.876], [9.185, 4.072, 5.616], [3.585, 5.044, 11.372], [2.174, 10.117, 9.953], [0.75, 8.457, 15.187], [8.327, 8.443, 9.248], [2.905, 9.26, 7.608], [7.582, 2.644, 16.586], [6.066, 2.997, 9.993], [2.45, 8.737, 9.121], [1.441, 1.63, 7.311], [7.373, 2.01, 5.795], [2.531, 6.176, 7.325], [7.741, 3.559, 6.246], [5.068, 5.57, 7.605], [2.299, 7.861, 5.385], [6.284, 1.317, 8.067], [0.241, 1.37, 12.39], [1.284, 3.03, 9.627], [7.632, 9.542, 10.4], [4.666, 3.909, 11.835], [5.802, 7.961, 11.611], [8.574, 0.166, 7.337], [4.257, 7.949, 11.32], [7.752, 3.458, 7.902], [2.93, 0.263, 11.227], [7.116, 2.398, 8.96], [5.184, 2.44, 11.265], [7.446, 3.541, 15.15], [7.122, 0.737, 6.81], [2.515, 6.272, 5.708], [0.587, 4.054, 7.331], [1.77, 0.8, 12.24], [3.852, 1.535, 10.833], [3.568, 5.329, 9.769], [2.121, 0.061, 5.407], [1.067, 1.28, 5.742], [7.349, 9.231, 15.258], [4.037, 5.784, 5.231], [10.129, 0.573, 5.408], [1.231, 7.668, 9.378], [3.575, 5.255, 8.16], [0.416, 9.106, 6.832], [6.057, 1.38, 12.077], [7.108, 8.424, 6.411], [7.899, 0.043, 16.019], [5.492, 5.781, 6.045], [1.964, 9.177, 6.282], [3.789, 8.066, 9.766], [3.773, 9.491, 11.943], [1.657, 3.068, 8.047], [7.347, 8.009, 7.971], [0.904, 3.941, 10.928], [9.075, 7.134, 9.786], [6.373, 9.893, 6.252], [2.186, 4.356, 11.829], [0.232, 5.334, 10.458], [0.116, 6.982, 10.407], [0.985, 2.749, 5.033], [1.237, 5.369, 5.16], [8.352, 1.61, 9.707], [6.233, 7.219, 5.779], [6.572, 4.59, 5.719], [0.334, 4.105, 5.73], [3.654, 6.564, 12.004], [0.582, 9.553, 20.152], [2.365, 8.228, 22.146], [0.602, 3.295, 23.962], [4.114, 7.115, 22.433], [5.86, 5.708, 21.947], [8.135, 8.978, 13.831], [4.162, 1.591, 20.284], [7.618, 0.488, 23.898], [5.861, 0.147, 19.851], [4.11, 3.299, 23.96], [0.609, 0.486, 23.904], [4.108, 1.864, 22.435], [9.396, 9.219, 18.27], [0.614, 7.112, 22.44], [9.351, 5.467, 19.816], [7.606, 3.298, 23.957], [0.57, 2.88, 16.543], [2.447, 4.074, 18.096], [2.279, 9.26, 18.305], [9.424, 1.507, 18.273], [9.357, 4.448, 23.535], [7.381, 5.115, 15.54], [5.829, 5.399, 19.835], [2.353, 0.451, 21.95], [9.363, 0.182, 19.825], [9.469, 6.668, 18.124], [7.577, 2.858, 18.655], [2.356, 4.447, 23.535], [2.345, 0.169, 19.868], [5.858, 2.979, 22.14], [0.583, 8.132, 18.698], [4.107, 5.739, 23.901], [0.604, 1.861, 22.433], [4.12, 8.547, 23.961], [7.616, 8.146, 18.495], [0.581, 6.865, 20.279], [5.859, 4.449, 23.529], [7.614, 8.548, 23.959], [5.865, 8.231, 22.138], [4.087, 8.17, 18.526], [0.649, 4.351, 19.97], [9.357, 5.708, 21.954], [2.382, 5.458, 19.74], [4.052, 2.392, 16.531], [9.367, 9.7, 23.53], [9.368, 8.229, 22.146], [4.067, 4.32, 20.034], [0.55, 1.584, 20.312], [5.891, 1.456, 18.298], [0.619, 8.544, 23.967], [4.192, 7.962, 16.541], [4.112, 2.776, 18.562], [0.664, 2.806, 18.603], [7.61, 1.864, 22.429], [5.867, 9.697, 23.53], [5.886, 6.7, 18.287], [4.096, 9.592, 20.058], [5.862, 0.455, 21.947], [7.605, 5.74, 23.907], [7.614, 7.114, 22.434], [4.111, 0.488, 23.903], [2.355, 2.976, 22.15], [9.363, 0.454, 21.943], [2.35, 5.703, 21.951], [3.813, 5.462, 15.425], [7.628, 1.588, 20.272], [4.058, 6.849, 20.192], [7.632, 9.564, 20.027], [0.608, 5.736, 23.912], [2.366, 9.697, 23.535], [6.244, 2.771, 14.476], [9.356, 2.982, 22.141], [5.869, 9.251, 18.31], [10.34, 0.883, 13.872], [10.306, 9.013, 13.462], [7.34, 7.963, 16.277], [2.319, 1.568, 18.466], [9.648, 5.035, 16.274], [5.81, 1.23, 15.974], [1.035, 5.43, 15.564], [9.305, 4.053, 18.256], [6.378, 9.8, 12.491], [5.633, 6.33, 16.133], [2.328, 7.136, 15.773], [7.61, 4.342, 20.097], [9.528, 1.511, 15.866], [7.686, 6.884, 20.182], [5.882, 9.765, 14.702], [2.52, 3.794, 15.791], [5.857, 4.001, 18.293], [9.772, 0.358, 11.491], [2.19, 6.777, 18.152]]}, "structure_after_r2SCAN": {"cell_angstrom": [10.5, 10.5, 29.0], "elements": "Si O Si O O O O O O Si O O Si O O O Si O O O Si O O O Si O O O O O Si O Si Si Si Si Si Si O O O O O Si Si O O O Si O O Si O Si Si O O Si O Si O O O O Si O O O O O Si O O O O Hf O O O O Hf O O Hf O Hf Hf O O O O O Hf O Hf O Hf O Hf Hf Hf O Hf O Hf O Hf O Hf O O Hf O O Hf O Hf O O O O O O Hf Hf Hf Hf O O O O Hf O O O O O O O O O Hf O O O O Sm O O Gd Sm O O Gd Sm Gd O Gd O O Sm O O O", "tags": "11010110011110111000000011111010111100011100100100101001100110111001000112222112122212121111211211121212221122211211221112111221122222221111221211111111111111111111", "positions_angstrom": [[8.853, 0.2, 10.15], [9.117, 3.695, 14.598], [9.562, 9.841, 6.32], [0.26, 7.76, 11.838], [8.583, 8.67, 5.712], [9.58, 9.601, 9.181], [-0.0, 3.021, 11.823], [3.155, 3.699, 7.876], [9.185, 4.072, 5.616], [3.555, 5.133, 11.36], [2.172, 10.209, 9.904], [0.82, 9.027, 15.361], [8.313, 8.479, 9.256], [2.905, 9.26, 7.608], [7.687, 3.162, 16.54], [6.014, 3.048, 9.958], [2.454, 8.798, 9.131], [1.441, 1.63, 7.311], [7.373, 2.01, 5.795], [2.531, 6.176, 7.325], [7.741, 3.559, 6.246], [5.068, 5.57, 7.605], [2.299, 7.861, 5.385], [6.284, 1.317, 8.067], [0.173, 1.51, 12.351], [1.287, 3.075, 9.622], [7.592, 9.584, 10.368], [4.648, 4.014, 11.816], [5.747, 8.073, 11.712], [8.574, 0.166, 7.337], [4.214, 8.052, 11.364], [7.752, 3.458, 7.902], [2.882, 0.355, 11.204], [7.082, 2.422, 8.962], [5.154, 2.541, 11.266], [7.573, 3.953, 15.027], [7.122, 0.737, 6.81], [2.515, 6.272, 5.708], [0.587, 4.054, 7.331], [1.685, 0.891, 12.167], [3.825, 1.622, 10.844], [3.534, 5.382, 9.755], [2.121, 0.061, 5.407], [1.067, 1.28, 5.742], [7.385, 9.585, 15.332], [4.037, 5.784, 5.231], [10.129, 0.573, 5.408], [1.23, 7.741, 9.363], [3.575, 5.255, 8.16], [0.416, 9.106, 6.832], [6.03, 1.523, 12.115], [7.108, 8.424, 6.411], [7.953, 0.445, 15.991], [5.492, 5.781, 6.045], [1.964, 9.177, 6.282], [3.796, 8.158, 9.794], [3.674, 9.581, 11.96], [1.657, 3.068, 8.047], [7.347, 8.009, 7.971], [0.89, 4.025, 10.892], [9.074, 7.191, 9.812], [6.373, 9.893, 6.252], [2.166, 4.414, 11.821], [0.261, 5.423, 10.412], [0.128, 7.067, 10.413], [0.985, 2.749, 5.033], [1.237, 5.369, 5.16], [8.313, 1.643, 9.708], [6.233, 7.219, 5.779], [6.572, 4.59, 5.719], [0.334, 4.105, 5.73], [3.598, 6.647, 11.978], [0.672, 10.163, 20.117], [2.441, 8.826, 22.119], [0.678, 3.893, 23.934], [4.19, 7.713, 22.406], [5.936, 6.306, 21.92], [8.142, 9.222, 13.906], [4.22, 2.204, 20.255], [7.694, 1.086, 23.871], [5.946, 0.78, 19.838], [4.186, 3.897, 23.933], [0.684, 1.084, 23.877], [4.184, 2.462, 22.408], [9.473, 9.821, 18.283], [0.69, 7.71, 22.413], [9.42, 6.064, 19.812], [7.682, 3.896, 23.93], [0.561, 3.478, 16.552], [2.485, 4.644, 18.092], [2.402, 9.808, 18.326], [9.477, 2.092, 18.28], [9.432, 5.045, 23.508], [7.549, 5.549, 15.35], [5.895, 5.98, 19.855], [2.428, 1.049, 21.923], [9.441, 0.772, 19.824], [9.539, 7.259, 18.152], [7.652, 3.452, 18.617], [2.432, 5.045, 23.508], [2.437, 0.748, 19.852], [5.934, 3.577, 22.113], [0.656, 8.723, 18.691], [4.182, 6.336, 23.874], [0.68, 2.459, 22.406], [4.196, 9.145, 23.934], [7.706, 8.738, 18.533], [0.658, 7.464, 20.272], [5.935, 5.046, 23.502], [7.69, 9.145, 23.932], [5.94, 8.829, 22.111], [4.241, 8.771, 18.559], [0.718, 4.951, 19.963], [9.433, 6.305, 21.927], [2.438, 6.048, 19.734], [4.113, 2.961, 16.533], [9.443, 10.298, 23.504], [9.443, 8.827, 22.119], [4.152, 4.915, 19.979], [0.626, 2.185, 20.29], [5.959, 2.129, 18.315], [0.695, 9.142, 23.94], [4.343, 8.381, 16.627], [4.144, 3.382, 18.532], [0.733, 3.409, 18.614], [7.685, 2.461, 22.402], [5.943, 10.295, 23.503], [5.987, 7.379, 18.444], [4.208, 10.211, 20.06], [5.937, 1.053, 21.92], [7.681, 6.338, 23.88], [7.69, 7.712, 22.407], [4.186, 1.086, 23.876], [2.431, 3.573, 22.122], [9.438, 1.052, 21.916], [2.426, 6.301, 21.924], [3.866, 5.947, 15.386], [7.703, 2.204, 20.247], [4.091, 7.44, 20.19], [7.696, 10.178, 20.021], [0.684, 6.334, 23.885], [2.441, 10.295, 23.508], [6.327, 3.198, 14.407], [9.432, 3.58, 22.114], [5.96, 9.921, 18.26], [10.327, 1.137, 13.862], [10.355, 9.202, 13.516], [7.436, 8.366, 16.394], [2.383, 2.143, 18.439], [9.724, 5.487, 16.221], [5.838, 1.663, 15.978], [1.07, 5.984, 15.408], [9.376, 4.629, 18.287], [6.389, 9.932, 12.566], [5.743, 6.542, 16.323], [2.43, 7.653, 15.866], [7.646, 4.93, 20.047], [9.622, 1.9, 15.893], [7.809, 7.484, 20.213], [5.908, 10.061, 14.757], [2.537, 4.247, 15.588], [5.926, 4.714, 18.145], [9.7, 0.448, 11.506], [2.193, 7.321, 18.148]]}, "notes_on_the_results": {"known_limit": "Where our DFT code holds a lanthanide's 4f shell in the core, it uses pslibrary's PAW files with an added f projector. That projector was set by agreement with VASP, so a repeat in VASP isn't wholly independent. "}, "run_times": ["melt and quench of 2 cells with the learned potential PET-MAD, 64 runs (164 atoms): 3,923 to 6,856 s each on 4 vCPUs (AMD EPYC).", "r²SCAN relaxation in VASP, 127 runs (164 atoms): 1,276 to 7,498 s each on 16 vCPUs (AMD EPYC, Intel Xeon).", "HSE06 single point in VASP, 4 runs (164 atoms): 1,474 to 2,266 s each on 16 vCPUs (AMD EPYC)."]}